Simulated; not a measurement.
{"formula": "CsNpSbO6", "space_group": "Imma", "property": "refractive index and optical absorption", "method": {"name": "r²SCAN by independent particles, moved to HSE06's gap, without excitons, local fields, phonons or spin–orbit coupling", "program": "dft", "known_error": "We have no test on magnets, and in our tests on 54 other crystals with direct gaps over 1.2 eV, it missed the refractive index measured below the gap by 3% on average."}, "notes": ["Spin–orbit coupling, which is left out, splits a partly filled f shell, and may change the gap and this spectrum markedly.", "The onsets share the error of HSE06's gap. We have no test on such magnets, and in our tests on four magnetic dioxides of actinides HSE06 missed the measured gap by 0.3 eV on average.", "Coordinates of k are in the reciprocal axes of the conventional cell.", "The remaining notes are on the crystal's structure and ground state.", "A partly filled 5f shell has several states in r²SCAN, and a calculation can end in one that is up to 0.1 eV per atom above the lowest, with another gap and another ranking of the magnetic orders.", "The ground state's moments on neptunium are the spins alone, without the orbital moments that spin–orbit coupling brings. The real moments on neptunium, and their order, may be quite different, or they may vanish.", "r²SCAN puts the filled 5f levels of neptunium too high and the empty ones too low, so the real gap may be much wider than r²SCAN's, as it was by 1.5 to 2 eV in our tests of three dioxides.", "With spin–orbit coupling a gap in r²SCAN is usually too narrow, so it needn't be nearer the real one than the gap without.", "r²SCAN can choose the wrong magnetic order, or give one to a crystal that really has none."], "values": {"refractive_index_at_long_wavelengths": 2.0, "electronic_permittivity": 4.01, "refractive_index_at_589_nm": 2.07, "refractive_index_at_589_nm_by_polarisation": {"along a": 2.07, "along b": 2.09, "along c": 2.06}, "birefringence_at_long_wavelengths": 0.017, "birefringence_at_589_nm": 0.03, "abbe_number": 18, "onset_of_direct_absorption_at_1_per_μm_eV": 3.73, "onset_above_band_gap_eV": 0.8, "onset_of_direct_absorption_at_10_per_μm_eV": 3.95, "direct_absorption_at_589_nm_per_μm": 0, "efficiency_of_an_ideal_solar_cell_0.5_μm_thick_by_direct_absorption_percent": 0.5}, "structure": {"cell": {"a": 7.309, "b": 7.825, "c": 10.727}, "sites": [["Cs", "4e", 0, 0.25, 0.6146], ["Np", "4a", 0, 0, 0], ["Sb", "4c", 0.25, 0.25, 0.25], ["O", "4e", 0, 0.25, 0.3159], ["O", "4e", 0, 0.25, 0.9307], ["O", "16j", 0.196, 0.0683, 0.1254]], "relaxed_in": "r²SCAN", "starting_structure": "a calculated one from the Alexandria database"}, "ground_state": {"method": "r²SCAN", "program": "dft", "energy_above_hull_meV_per_atom": 0, "magnetic_order": "antiferromagnetic"}, "notes_on_the_results": {"notes": ["Every transition is moved up by 1.24 eV, which makes the least direct gap 2.93 eV, as in HSE06. That is also its band gap.", "The transition across r²SCAN's least direct gap, at the zone-boundary point k = (0, 0, 1), is forbidden or nearly so: its Kane energy 2|p|²/m is under 0.01 eV. No transition at that point up to 3.0 eV higher has a mean Kane energy of 1 eV.", "Direct absorption that is under 1 per μm, but can still matter in a thick piece, begins at the least direct gap of 2.93 eV.", "Some polarisation reaches 1 per μm at 3.68 eV, and at 3.78 eV all of them do, a spread of 0.10 eV. By axis, it is first reached at 3.68 eV along a, 3.76 eV along b and 3.78 eV along c.", "Up to 10 eV, the mean ε₂, smoothed by 0.1 eV, has peaks of 3.1 at 4.8 eV and 3.8 at 7.2 eV.", "Sunlight (AM1.5G) offers 2.2 mA/cm² above the band gap of 2.93 eV, of which a film 500 nm thick on a mirror, with no reflection at its front, absorbs 0.2. With only the radiative loss of a perfect absorber with that gap, a film's efficiency would be 0.5%.", "In a magnet one shift for all transitions is crude, and those within an ion's own shell, which colour many such crystals, are missing. With Np, spin–orbit coupling could lower the edge by anything from almost nothing to about 1.2 eV, and no value from this spectrum is corrected for that. If p, d or f levels of Np and Sb form a band edge, spin–orbit coupling mixes them, which can brighten a weak or forbidden transition, though not one that parity forbids, and can shrink the spread between polarisations. r²SCAN misplaces the f levels of Np, so the transitions from or to them are unreliable."]}, "run_times": {"this_property": ["HSE06 single point with band energies, 2 runs (18 atoms, 3×3×3 k-mesh, spin-polarised): 4.7 min (bands at 6 k-points) and 5.1 min (bands at 5 k-points) on 16 vCPUs (AMD EPYC).", "PBEsol+U single point, 2 runs (18 atoms, 2×2×2 k-mesh, spin-polarised): 10 to 13 s each on 4 vCPUs (Intel Xeon).", "PBEsol+U search for the lowest filling of the orbitals (18 atoms, 2×2×2 k-mesh, spin-polarised, light settings): 10 s on 4 vCPUs (Intel Xeon).", "r²SCAN single point with independent-particle optics, 2 runs (18 atoms, 5×5×5 k-mesh, spin-polarised): 41 s (1 k-point for the optics, 52 empty bands) and 9.2 min (86 empty bands, k·p interpolation between the k-points) on 16 vCPUs (AMD EPYC).", "Together these used 5.3 vCPU-hours."]}}